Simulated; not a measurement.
{"material": "amorphous Hf₀.₆Al₀.₄O₁.₈ on GaN", "family": "amorphous insulators on GaN and silicon carbide", "design": {"channel": "GaN", "host": "Hf", "guest": "Al", "share": 0.4, "nitrogen": 0}, "what": "one periodic stack of amorphous Hf₀.₆Al₀.₄O₁.₈ and GaN(0001), with two interfaces", "formula": "Al16Ga120Hf24H18N120O81", "method": "Quenched from the melt with the learned potential PET-MAD, and partly relaxed in r²SCAN with the channel's inner planes held. The barriers use this stack's line-up, HSE06 edges for the channel, and dielectric-dependent PBE0 edges for the vibrating glass. The channel is two mirrored halves, whose backs are capped with hydrogen and face each other across a gap.", "check_against_measurements": {"summary": "Barriers for holes were compared with 18 photoemission values from three groups, mostly of simple oxides on GaN. A change of insulator within one group's values was 0.63 eV off, against 1.03 eV for predicting no change, but among the metal oxides alone it was hardly better than predicting no change. Barriers for electrons failed the same check (1.6 eV off, no better than no change), and oxynitrides, the interface's own dipole and the other properties are unchecked.", "properties": {"barrier for holes": {"bar": "missed, with an error in a change of 0.63 eV, where 0.5 was allowed and predicting no change gives 1.03", "least_change_taken_as_resolved": "0.65 eV"}}, "failed": {"barrier for electrons": "an error in a change of 1.63 eV, against a bar of 0.50 and 1.60 for predicting no change"}}, "known_limit": "Against 12 measured cases on GaN and SiC, ten of this method's conduction edges were within about 0.8 eV, as often high as low. MgO's was about 3 eV too low, and that of an oxide of Al and Ti 1.5 eV too high. So a change in the barrier for electrons between insulators was no better than predicting none.", "caveats": ["By our own rule, a cell is partly crystallised if its cations' strongest Bragg peak is over half a perfect crystal's. Glassy ones have 0.15 to 0.4 of it, and some lie between.", "The hybrid's gaps of these glasses can miss those of real films by about 2 eV either way. Silica's is 9.9 eV against a measured 8.9 (Afanas'ev and Stesmans, 2000), and MgO's barriers on GaN are 2.3 eV for holes and 0.1 for electrons, against a measured 1.2 and 2.8 (Supardan and colleagues, 2019)."], "against_photoemission": "This very pair wasn't compared. In the check's HfO₂ on GaN, the barrier for holes is 0.31 eV above the median of 2 series of measurements (whose values span 1.3 eV). This design may miss by another amount.", "quench_ps": 13.8, "partly_crystallised": false, "strongest_bragg_peak_of_the_cations": 0.222, "barriers_ev": {"electrons": 2.578, "holes": 0.845}, "r2scan_gap_at_one_k_point_ev": 2.353, "largest_force_left_ev_angstrom": 0.081, "structure_from_learned_potential": {"lattice_angstrom": [[9.567, 5.524, 0.0], [-9.567, 5.524, 0.0], [0.0, 0.0, 45.976]], "sites_fractional": [["Ga", 0.0009, 0.5026, 0.6106], ["Ga", 0.1692, 0.8353, 0.6097], ["Ga", 0.0052, 0.0014, 0.6088], ["Ga", 0.1701, 0.3362, 0.61], ["Ga", 0.3405, 0.6728, 0.6106], ["Ga", 0.3342, 0.1691, 0.6107], ["Ga", 0.5066, 0.5051, 0.6129], ["Ga", 0.6702, 0.8357, 0.6081], ["Ga", 0.5033, 0.0024, 0.6092], ["Ga", 0.6731, 0.3378, 0.6109], ["Ga", 0.8375, 0.6731, 0.609], ["Ga", 0.8352, 0.169, 0.609], ["N", 0.1704, 0.6683, 0.597], ["N", 0.3354, 0.0024, 0.5964], ["N", 0.1695, 0.1688, 0.5957], ["N", 0.3393, 0.5049, 0.5975], ["N", 0.5031, 0.837, 0.5953], ["N", 0.5034, 0.3357, 0.598], ["N", 0.6696, 0.6684, 0.5958], ["N", 0.8391, 0.0033, 0.5955], ["N", 0.6683, 0.17, 0.5959], ["N", 0.8363, 0.5041, 0.596], ["N", 0.0054, 0.8366, 0.5952], ["N", 0.0028, 0.3375, 0.5967], ["Ga", 0.1672, 0.6667, 0.5541], ["Ga", 0.3334, 0.0005, 0.5539], ["Ga", 0.1672, 0.1668, 0.5536], ["Ga", 0.3349, 0.501, 0.5545], ["Ga", 0.5, 0.8336, 0.5533], ["Ga", 0.5007, 0.334, 0.5547], ["Ga", 0.6666, 0.6661, 0.5537], ["Ga", 0.8342, 0.0004, 0.5534], ["Ga", 0.6667, 0.1673, 0.5536], ["Ga", 0.8337, 0.5002, 0.5538], ["Ga", 0.0007, 0.8336, 0.5532], ["Ga", 0.0006, 0.3342, 0.554], ["N", 0.0, 0.5, 0.5399], ["N", 0.1667, 0.8333, 0.5399], ["N", 0.0, 0.0, 0.5399], ["N", 0.1667, 0.3333, 0.5399], ["N", 0.3333, 0.6667, 0.5399], ["N", 0.3333, 0.1667, 0.5399], ["N", 0.5, 0.5, 0.5399], ["N", 0.6667, 0.8333, 0.5399], ["N", 0.5, 0.0, 0.5399], ["N", 0.6667, 0.3333, 0.5399], ["N", 0.8333, 0.6667, 0.5399], ["N", 0.8333, 0.1667, 0.5399], ["Ga", 0.0, 0.5, 0.4973], ["Ga", 0.1667, 0.8333, 0.4973], ["Ga", 0.0, 0.0, 0.4973], ["Ga", 0.1667, 0.3333, 0.4973], ["Ga", 0.3333, 0.6667, 0.4973], ["Ga", 0.3333, 0.1667, 0.4973], ["Ga", 0.5, 0.5, 0.4973], ["Ga", 0.6667, 0.8333, 0.4973], ["Ga", 0.5, 0.0, 0.4973], ["Ga", 0.6667, 0.3333, 0.4973], ["Ga", 0.8333, 0.6667, 0.4973], ["Ga", 0.8333, 0.1667, 0.4973], ["N", 0.1667, 0.6667, 0.4834], ["N", 0.3333, 1.0, 0.4834], ["N", 0.1667, 0.1667, 0.4834], ["N", 0.3333, 0.5, 0.4834], ["N", 0.5, 0.8333, 0.4834], ["N", 0.5, 0.3333, 0.4834], ["N", 0.6667, 0.6667, 0.4834], ["N", 0.8333, 1.0, 0.4834], ["N", 0.6667, 0.1667, 0.4834], ["N", 0.8333, 0.5, 0.4834], ["N", 0.0, 0.8333, 0.4834], ["N", 1.0, 0.3333, 0.4834], ["Ga", 0.1667, 0.6667, 0.4408], ["Ga", 0.3333, 1.0, 0.4408], ["Ga", 0.1667, 0.1667, 0.4408], ["Ga", 0.3333, 0.5, 0.4408], ["Ga", 0.5, 0.8333, 0.4408], ["Ga", 0.5, 0.3333, 0.4408], ["Ga", 0.6667, 0.6667, 0.4408], ["Ga", 0.8333, 1.0, 0.4408], ["Ga", 0.6667, 0.1667, 0.4408], ["Ga", 0.8333, 0.5, 0.4408], ["Ga", 0.0, 0.8333, 0.4408], ["Ga", 1.0, 0.3333, 0.4408], ["N", 0.0, 0.5, 0.4269], ["N", 0.1667, 0.8333, 0.4269], ["N", 0.0, 0.0, 0.4269], ["N", 0.1667, 0.3333, 0.4269], ["N", 0.3333, 0.6667, 0.4269], ["N", 0.3333, 0.1667, 0.4269], ["N", 0.5, 0.5, 0.4269], ["N", 0.6667, 0.8333, 0.4269], ["N", 0.5, 0.0, 0.4269], ["N", 0.6667, 0.3333, 0.4269], ["N", 0.8333, 0.6667, 0.4269], ["N", 0.8333, 0.1667, 0.4269], ["Ga", 0.0, 0.5, 0.3843], ["Ga", 0.1667, 0.8333, 0.3843], ["Ga", 0.0, 0.0, 0.3843], ["Ga", 0.1667, 0.3333, 0.3843], ["Ga", 0.3333, 0.6667, 0.3843], ["Ga", 0.3333, 0.1667, 0.3843], ["Ga", 0.5, 0.5, 0.3843], ["Ga", 0.6667, 0.8333, 0.3843], ["Ga", 0.5, 0.0, 0.3843], ["Ga", 0.6667, 0.3333, 0.3843], ["Ga", 0.8333, 0.6667, 0.3843], ["Ga", 0.8333, 0.1667, 0.3843], ["N", 0.1667, 0.6667, 0.3704], ["N", 0.3333, 1.0, 0.3704], ["N", 0.1667, 0.1667, 0.3704], ["N", 0.3333, 0.5, 0.3704], ["N", 0.5, 0.8333, 0.3704], ["N", 0.5, 0.3333, 0.3704], ["N", 0.6667, 0.6667, 0.3704], ["N", 0.8333, 1.0, 0.3704], ["N", 0.6667, 0.1667, 0.3704], ["N", 0.8333, 0.5, 0.3704], ["N", 0.0, 0.8333, 0.3704], ["N", 1.0, 0.3333, 0.3704], ["H", 0.3333, 1.0, 0.3482], ["H", 0.1667, 0.1667, 0.3482], ["H", 0.3333, 0.5, 0.3482], ["H", 0.5, 0.8333, 0.3482], ["H", 0.6667, 0.6667, 0.3482], ["H", 0.6667, 0.1667, 0.3482], ["H", 0.8333, 0.5, 0.3482], ["H", 0.0, 0.8333, 0.3482], ["H", 1.0, 0.3333, 0.3482], ["Ga", 0.999, 0.5025, 0.9988], ["Ga", 0.1654, 0.8361, 0.999], ["Ga", 0.9957, 0.9913, 1.0], ["Ga", 0.1643, 0.3297, 0.0073], ["Ga", 0.3312, 0.6619, 0.0045], ["Ga", 0.3333, 0.1643, 0.0012], ["Ga", 0.4972, 0.4967, 0.9953], ["Ga", 0.6655, 0.8289, 0.0003], ["Ga", 0.4964, 0.9936, 0.0024], ["Ga", 0.6651, 0.3298, 0.9997], ["Ga", 0.8267, 0.6581, 0.9992], ["Ga", 0.8284, 0.1618, 0.998], ["N", 0.1644, 0.6677, 0.014], ["N", 0.331, 0.9972, 0.0148], ["N", 0.1615, 0.1606, 0.0144], ["N", 0.3331, 0.4927, 0.015], ["N", 0.5012, 0.8302, 0.0158], ["N", 0.4996, 0.3335, 0.0127], ["N", 0.6603, 0.6604, 0.013], ["N", 0.8327, 0.9984, 0.0134], ["N", 0.6654, 0.1633, 0.0139], ["N", 0.831, 0.4941, 0.0144], ["N", 0.9946, 0.8261, 0.0137], ["N", 0.9962, 0.3315, 0.0123], ["Ga", 0.1655, 0.6672, 0.0564], ["Ga", 0.3327, 0.9989, 0.0569], ["Ga", 0.1659, 0.1641, 0.0574], ["Ga", 0.3358, 0.5, 0.0575], ["Ga", 0.5014, 0.8338, 0.0574], ["Ga", 0.5008, 0.3346, 0.0556], ["Ga", 0.6655, 0.6654, 0.0556], ["Ga", 0.8332, 0.9999, 0.056], ["Ga", 0.6669, 0.1669, 0.0563], ["Ga", 0.8329, 0.4994, 0.0563], ["Ga", 0.999, 0.8316, 0.0561], ["Ga", 0.9974, 0.3334, 0.0565], ["N", 0.0, 0.5, 0.0704], ["N", 0.1667, 0.8333, 0.0704], ["N", 0.0, 0.0, 0.0704], ["N", 0.1667, 0.3333, 0.0704], ["N", 0.3333, 0.6667, 0.0704], ["N", 0.3333, 0.1667, 0.0704], ["N", 0.5, 0.5, 0.0704], ["N", 0.6667, 0.8333, 0.0704], ["N", 0.5, 0.0, 0.0704], ["N", 0.6667, 0.3333, 0.0704], ["N", 0.8333, 0.6667, 0.0704], ["N", 0.8333, 0.1667, 0.0704], ["Ga", 0.0, 0.5, 0.113], ["Ga", 0.1667, 0.8333, 0.113], ["Ga", 0.0, 0.0, 0.113], ["Ga", 0.1667, 0.3333, 0.113], ["Ga", 0.3333, 0.6667, 0.113], ["Ga", 0.3333, 0.1667, 0.113], ["Ga", 0.5, 0.5, 0.113], ["Ga", 0.6667, 0.8333, 0.113], ["Ga", 0.5, 0.0, 0.113], ["Ga", 0.6667, 0.3333, 0.113], ["Ga", 0.8333, 0.6667, 0.113], ["Ga", 0.8333, 0.1667, 0.113], ["N", 0.1667, 0.6667, 0.1269], ["N", 0.3333, 1.0, 0.1269], ["N", 0.1667, 0.1667, 0.1269], ["N", 0.3333, 0.5, 0.1269], ["N", 0.5, 0.8333, 0.1269], ["N", 0.5, 0.3333, 0.1269], ["N", 0.6667, 0.6667, 0.1269], ["N", 0.8333, 1.0, 0.1269], ["N", 0.6667, 0.1667, 0.1269], ["N", 0.8333, 0.5, 0.1269], ["N", 0.0, 0.8333, 0.1269], ["N", 1.0, 0.3333, 0.1269], ["Ga", 0.1667, 0.6667, 0.1695], ["Ga", 0.3333, 1.0, 0.1695], ["Ga", 0.1667, 0.1667, 0.1695], ["Ga", 0.3333, 0.5, 0.1695], ["Ga", 0.5, 0.8333, 0.1695], ["Ga", 0.5, 0.3333, 0.1695], ["Ga", 0.6667, 0.6667, 0.1695], ["Ga", 0.8333, 1.0, 0.1695], ["Ga", 0.6667, 0.1667, 0.1695], ["Ga", 0.8333, 0.5, 0.1695], ["Ga", 0.0, 0.8333, 0.1695], ["Ga", 1.0, 0.3333, 0.1695], ["N", 0.0, 0.5, 0.1834], ["N", 0.1667, 0.8333, 0.1834], ["N", 0.0, 0.0, 0.1834], ["N", 0.1667, 0.3333, 0.1834], ["N", 0.3333, 0.6667, 0.1834], ["N", 0.3333, 0.1667, 0.1834], ["N", 0.5, 0.5, 0.1834], ["N", 0.6667, 0.8333, 0.1834], ["N", 0.5, 0.0, 0.1834], ["N", 0.6667, 0.3333, 0.1834], ["N", 0.8333, 0.6667, 0.1834], ["N", 0.8333, 0.1667, 0.1834], ["Ga", 0.0, 0.5, 0.226], ["Ga", 0.1667, 0.8333, 0.226], ["Ga", 0.0, 0.0, 0.226], ["Ga", 0.1667, 0.3333, 0.226], ["Ga", 0.3333, 0.6667, 0.226], ["Ga", 0.3333, 0.1667, 0.226], ["Ga", 0.5, 0.5, 0.226], ["Ga", 0.6667, 0.8333, 0.226], ["Ga", 0.5, 0.0, 0.226], ["Ga", 0.6667, 0.3333, 0.226], ["Ga", 0.8333, 0.6667, 0.226], ["Ga", 0.8333, 0.1667, 0.226], ["N", 0.1667, 0.6667, 0.2399], ["N", 0.3333, 1.0, 0.2399], ["N", 0.1667, 0.1667, 0.2399], ["N", 0.3333, 0.5, 0.2399], ["N", 0.5, 0.8333, 0.2399], ["N", 0.5, 0.3333, 0.2399], ["N", 0.6667, 0.6667, 0.2399], ["N", 0.8333, 1.0, 0.2399], ["N", 0.6667, 0.1667, 0.2399], ["N", 0.8333, 0.5, 0.2399], ["N", 0.0, 0.8333, 0.2399], ["N", 1.0, 0.3333, 0.2399], ["H", 0.3333, 1.0, 0.2621], ["H", 0.1667, 0.1667, 0.2621], ["H", 0.3333, 0.5, 0.2621], ["H", 0.5, 0.8333, 0.2621], ["H", 0.6667, 0.6667, 0.2621], ["H", 0.6667, 0.1667, 0.2621], ["H", 0.8333, 0.5, 0.2621], ["H", 0.0, 0.8333, 0.2621], ["H", 1.0, 0.3333, 0.2621], ["Hf", 0.6809, 0.1794, 0.6766], ["O", 0.161, 0.3529, 0.7459], ["O", 0.2645, 0.7277, 0.9204], ["O", 0.0092, 0.1597, 0.6982], ["Hf", 0.1744, 0.6605, 0.6759], ["O", 0.9478, 0.7795, 0.7465], ["O", 0.5236, 0.7018, 0.6988], ["O", 0.8185, 0.147, 0.9576], ["O", 0.8432, 0.4653, 0.8614], ["O", 0.9094, 0.2809, 0.8511], ["O", 0.7798, 0.5135, 0.7571], ["Al", 0.0098, 0.8329, 0.67], ["O", 0.9731, 0.9897, 0.8419], ["O", 0.0007, 0.5288, 0.9593], ["Hf", 0.9794, 0.1592, 0.8298], ["O", 0.4741, 0.4719, 0.8649], ["Al", 0.1848, 0.5217, 0.74], ["O", 0.1674, 0.107, 0.7598], ["Hf", 0.5454, 0.5229, 0.6936], ["O", 0.4934, 0.9734, 0.9624], ["O", 0.7203, 0.3527, 0.6506], ["O", 0.1559, 0.986, 0.6953], ["O", 0.6523, 0.4939, 0.9053], ["Al", 0.4878, 0.9737, 0.8323], ["O", 0.408, 0.8471, 0.8684], ["Al", 0.1709, 0.2706, 0.897], ["O", 0.6114, 0.7407, 0.7707], ["O", 0.3312, 0.8376, 0.6993], ["O", 0.9652, 0.5042, 0.8023], ["O", 0.6419, 0.0654, 0.8575], ["Hf", 0.6802, 0.8385, 0.7292], ["O", 0.3131, 0.1484, 0.6511], ["Al", 0.3381, 0.9671, 0.8812], ["O", 0.5082, 0.1472, 0.6975], ["Hf", 0.6842, 0.5138, 0.856], ["Hf", 0.6286, 0.5605, 0.7735], ["O", 0.8376, 0.8628, 0.6995], ["O", 0.658, 0.9724, 0.6918], ["O", 0.832, 0.2724, 0.7037], ["Hf", 0.2862, 0.6384, 0.8839], ["O", 0.4874, 0.8533, 0.8074], ["O", 0.3982, 0.5339, 0.7991], ["O", 0.198, 0.5464, 0.7028], ["Al", 0.8459, 0.8545, 0.8609], ["O", 0.869, 0.6855, 0.6485], ["O", 0.002, 0.5265, 0.6512], ["Hf", 0.3185, 0.4065, 0.8351], ["O", 0.6011, 0.2982, 0.8507], ["O", 0.9762, 0.647, 0.9153], ["O", 0.9968, 0.9782, 0.65], ["Hf", 0.1988, 0.2134, 0.6786], ["O", 0.1555, 0.258, 0.8599], ["Al", 0.739, 0.2637, 0.8654], ["O", 0.6688, 0.8393, 0.9594], ["O", 0.4673, 0.4011, 0.7569], ["Hf", 0.7938, 0.4872, 0.9325], ["O", 0.789, 0.61, 0.9613], ["Hf", 0.6717, 0.0579, 0.7791], ["Hf", 0.8467, 0.0052, 0.6724], ["Al", 0.4683, 0.1953, 0.8253], ["O", 0.8052, 0.0638, 0.8067], ["O", 0.1224, 0.6681, 0.8666], ["O", 0.6676, 0.8469, 0.6475], ["O", 0.3485, 0.6521, 0.9661], ["Hf", 0.1754, 0.0428, 0.933], ["O", 0.7955, 0.2538, 0.7655], ["Hf", 0.6194, 0.8866, 0.8769], ["O", 0.9935, 0.6847, 0.6943], ["O", 0.7439, 0.2842, 0.9047], ["O", 0.4872, 0.7032, 0.903], ["O", 0.5003, 0.0076, 0.6499], ["Al", 0.5237, 0.8161, 0.6707], ["O", 0.3617, 0.3515, 0.6994], ["Al", 0.4487, 0.7053, 0.7863], ["O", 0.3131, 0.2518, 0.9104], ["Hf", 0.8432, 0.0036, 0.9355], ["O", 0.3023, 0.1433, 0.9628], ["O", 0.0081, 0.4634, 0.7447], ["O", 0.1746, 0.3185, 0.6488], ["O", 0.3197, 0.6731, 0.7571], ["O", 0.8144, 0.0396, 0.746], ["Al", 0.3688, 0.8384, 0.7383], ["O", 0.2718, 0.9063, 0.7522], ["Al", 0.8467, 0.5298, 0.6668], ["O", 0.1669, 0.839, 0.6511], ["Al", 0.0291, 0.7405, 0.883], ["O", 0.5461, 0.9176, 0.7468], ["O", 0.1634, 0.914, 0.8943], ["Hf", 0.1255, 0.938, 0.7393], ["O", 0.8112, 0.9182, 0.8947], ["Hf", 0.2741, 0.2986, 0.7722], ["O", 0.1406, 0.2899, 0.805], ["O", 0.2558, 0.455, 0.904], ["Al", 0.8782, 0.4394, 0.7695], ["Al", 0.8375, 0.6305, 0.725], ["O", 0.5479, 0.1147, 0.8044], ["O", 0.2228, 0.5249, 0.8463], ["Hf", 0.4529, 0.4589, 0.9138], ["Hf", 0.4761, 0.7997, 0.9419], ["O", 0.6757, 0.5424, 0.8146], ["O", 0.8762, 0.716, 0.8661], ["O", 0.3725, 0.2724, 0.8129], ["O", 0.644, 0.9832, 0.9171], ["O", 0.6682, 0.3115, 0.9592], ["Hf", 0.3489, 0.013, 0.676], ["O", 0.6789, 0.645, 0.7302], ["O", 0.3543, 0.709, 0.6511], ["O", 0.0478, 0.1305, 0.9177], ["O", 0.1554, 0.8469, 0.9585], ["O", 0.9878, 0.9747, 0.9593], ["Hf", 0.6099, 0.139, 0.9324], ["Hf", 0.0144, 0.4899, 0.8408], ["O", 0.5365, 0.5218, 0.6517], ["O", 0.8158, 0.1491, 0.6486], ["O", 0.7302, 0.5094, 0.6956], ["O", 0.473, 0.4817, 0.9557], ["Hf", 0.9383, 0.2414, 0.7335], ["Al", 0.1124, 0.6881, 0.9409], ["O", 0.671, 0.7831, 0.8504], ["O", 0.3704, 0.0336, 0.8453], ["O", 0.4361, 0.0699, 0.9102]]}, "structure_after_r2scan": {"lattice_angstrom": [[9.567, 5.524, 0.0], [-9.567, 5.524, 0.0], [0.0, 0.0, 45.976]], "sites_fractional": [["Ga", 0.0002, 0.5029, 0.6106], ["Ga", 0.169, 0.8357, 0.6099], ["Ga", 0.0042, 0.0017, 0.6089], ["Ga", 0.1695, 0.3363, 0.6099], ["Ga", 0.3388, 0.6721, 0.6104], ["Ga", 0.3338, 0.1697, 0.6107], ["Ga", 0.506, 0.5058, 0.6125], ["Ga", 0.6674, 0.8357, 0.6092], ["Ga", 0.5028, 0.0019, 0.6094], ["Ga", 0.6727, 0.3387, 0.6108], ["Ga", 0.8373, 0.6737, 0.6088], ["Ga", 0.8349, 0.1696, 0.6093], ["N", 0.1692, 0.6686, 0.5968], ["N", 0.3355, 0.003, 0.5966], ["N", 0.169, 0.1688, 0.5958], ["N", 0.3385, 0.5047, 0.5973], ["N", 0.5018, 0.8368, 0.5953], ["N", 0.503, 0.3362, 0.5979], ["N", 0.6696, 0.6704, 0.596], ["N", 0.8375, 0.003, 0.596], ["N", 0.6677, 0.1702, 0.5961], ["N", 0.8359, 0.5047, 0.5959], ["N", 0.0056, 0.8375, 0.5952], ["N", 0.0021, 0.3378, 0.5967], ["Ga", 0.167, 0.6668, 0.5542], ["Ga", 0.3335, 0.0006, 0.554], ["Ga", 0.1671, 0.1668, 0.5537], ["Ga", 0.3347, 0.501, 0.5545], ["Ga", 0.5, 0.8337, 0.5534], ["Ga", 0.5006, 0.334, 0.5548], ["Ga", 0.6666, 0.6667, 0.5539], ["Ga", 0.8339, 0.0003, 0.5537], ["Ga", 0.6666, 0.1673, 0.5538], ["Ga", 0.8336, 0.5004, 0.5538], ["Ga", 0.0008, 0.8338, 0.5533], ["Ga", 0.0005, 0.3342, 0.554], ["N", 0.0, 0.5, 0.5399], ["N", 0.1667, 0.8333, 0.5399], ["N", 0.0, 0.0, 0.5399], ["N", 0.1667, 0.3333, 0.5399], ["N", 0.3333, 0.6667, 0.5399], ["N", 0.3333, 0.1667, 0.5399], ["N", 0.5, 0.5, 0.5399], ["N", 0.6667, 0.8333, 0.5399], ["N", 0.5, 0.0, 0.5399], ["N", 0.6667, 0.3333, 0.5399], ["N", 0.8333, 0.6667, 0.5399], ["N", 0.8333, 0.1667, 0.5399], ["Ga", 0.0, 0.5, 0.4973], ["Ga", 0.1667, 0.8333, 0.4973], ["Ga", 0.0, 0.0, 0.4973], ["Ga", 0.1667, 0.3333, 0.4973], ["Ga", 0.3333, 0.6667, 0.4973], ["Ga", 0.3333, 0.1667, 0.4973], ["Ga", 0.5, 0.5, 0.4973], ["Ga", 0.6667, 0.8333, 0.4973], ["Ga", 0.5, 0.0, 0.4973], ["Ga", 0.6667, 0.3333, 0.4973], ["Ga", 0.8333, 0.6667, 0.4973], ["Ga", 0.8333, 0.1667, 0.4973], ["N", 0.1667, 0.6667, 0.4834], ["N", 0.3333, 1.0, 0.4834], ["N", 0.1667, 0.1667, 0.4834], ["N", 0.3333, 0.5, 0.4834], ["N", 0.5, 0.8333, 0.4834], ["N", 0.5, 0.3333, 0.4834], ["N", 0.6667, 0.6667, 0.4834], ["N", 0.8333, 1.0, 0.4834], ["N", 0.6667, 0.1667, 0.4834], ["N", 0.8333, 0.5, 0.4834], ["N", 0.0, 0.8333, 0.4834], ["N", 1.0, 0.3333, 0.4834], ["Ga", 0.1667, 0.6667, 0.4408], ["Ga", 0.3333, 1.0, 0.4408], ["Ga", 0.1667, 0.1667, 0.4408], ["Ga", 0.3333, 0.5, 0.4408], ["Ga", 0.5, 0.8333, 0.4408], ["Ga", 0.5, 0.3333, 0.4408], ["Ga", 0.6667, 0.6667, 0.4408], ["Ga", 0.8333, 1.0, 0.4408], ["Ga", 0.6667, 0.1667, 0.4408], ["Ga", 0.8333, 0.5, 0.4408], ["Ga", 0.0, 0.8333, 0.4408], ["Ga", 1.0, 0.3333, 0.4408], ["N", 0.0, 0.5, 0.4269], ["N", 0.1667, 0.8333, 0.4269], ["N", 0.0, 0.0, 0.4269], ["N", 0.1667, 0.3333, 0.4269], ["N", 0.3333, 0.6667, 0.4269], ["N", 0.3333, 0.1667, 0.4269], ["N", 0.5, 0.5, 0.4269], ["N", 0.6667, 0.8333, 0.4269], ["N", 0.5, 0.0, 0.4269], ["N", 0.6667, 0.3333, 0.4269], ["N", 0.8333, 0.6667, 0.4269], ["N", 0.8333, 0.1667, 0.4269], ["Ga", 0.0, 0.5, 0.3843], ["Ga", 0.1667, 0.8333, 0.3843], ["Ga", 0.0, 0.0, 0.3843], ["Ga", 0.1667, 0.3333, 0.3843], ["Ga", 0.3333, 0.6667, 0.3843], ["Ga", 0.3333, 0.1667, 0.3843], ["Ga", 0.5, 0.5, 0.3843], ["Ga", 0.6667, 0.8333, 0.3843], ["Ga", 0.5, 0.0, 0.3843], ["Ga", 0.6667, 0.3333, 0.3843], ["Ga", 0.8333, 0.6667, 0.3843], ["Ga", 0.8333, 0.1667, 0.3843], ["N", 0.1667, 0.6667, 0.3704], ["N", 0.3333, 1.0, 0.3704], ["N", 0.1667, 0.1667, 0.3704], ["N", 0.3333, 0.5, 0.3704], ["N", 0.5, 0.8333, 0.3704], ["N", 0.5, 0.3333, 0.3704], ["N", 0.6667, 0.6667, 0.3704], ["N", 0.8333, 1.0, 0.3704], ["N", 0.6667, 0.1667, 0.3704], ["N", 0.8333, 0.5, 0.3704], ["N", 0.0, 0.8333, 0.3704], ["N", 1.0, 0.3333, 0.3704], ["H", 0.3333, 1.0, 0.3482], ["H", 0.1667, 0.1667, 0.3482], ["H", 0.3333, 0.5, 0.3482], ["H", 0.5, 0.8333, 0.3482], ["H", 0.6667, 0.6667, 0.3482], ["H", 0.6667, 0.1667, 0.3482], ["H", 0.8333, 0.5, 0.3482], ["H", 0.0, 0.8333, 0.3482], ["H", 1.0, 0.3333, 0.3482], ["Ga", 0.9992, 0.5036, 0.9986], ["Ga", 0.165, 0.8367, 0.9989], ["Ga", 0.9952, 0.9917, 0.9997], ["Ga", 0.1647, 0.3305, 0.0068], ["Ga", 0.3311, 0.6626, 0.0042], ["Ga", 0.3328, 0.1652, 0.0011], ["Ga", 0.4973, 0.4975, 0.9953], ["Ga", 0.6651, 0.8295, 1.0], ["Ga", 0.4962, 0.9947, 0.0022], ["Ga", 0.6653, 0.3308, 0.9996], ["Ga", 0.8265, 0.6587, 0.9991], ["Ga", 0.8281, 0.1625, 0.998], ["N", 0.1646, 0.6685, 0.0141], ["N", 0.3309, 0.9981, 0.0147], ["N", 0.1611, 0.1612, 0.0143], ["N", 0.3333, 0.4937, 0.015], ["N", 0.5012, 0.8312, 0.0156], ["N", 0.4995, 0.334, 0.0128], ["N", 0.6605, 0.6614, 0.0131], ["N", 0.8324, 0.9988, 0.0134], ["N", 0.6652, 0.1641, 0.0139], ["N", 0.8313, 0.4948, 0.0143], ["N", 0.9945, 0.8269, 0.0137], ["N", 0.9965, 0.3324, 0.0123], ["Ga", 0.1654, 0.6674, 0.0563], ["Ga", 0.3326, 0.999, 0.0567], ["Ga", 0.1657, 0.1643, 0.0572], ["Ga", 0.3358, 0.5001, 0.0573], ["Ga", 0.5015, 0.834, 0.0572], ["Ga", 0.5008, 0.3348, 0.0555], ["Ga", 0.6655, 0.6656, 0.0555], ["Ga", 0.833, 0.9998, 0.0559], ["Ga", 0.6667, 0.1669, 0.0562], ["Ga", 0.8329, 0.4995, 0.0561], ["Ga", 0.9989, 0.8317, 0.056], ["Ga", 0.9974, 0.3335, 0.0563], ["N", 0.0, 0.5, 0.0704], ["N", 0.1667, 0.8333, 0.0704], ["N", 0.0, 0.0, 0.0704], ["N", 0.1667, 0.3333, 0.0704], ["N", 0.3333, 0.6667, 0.0704], ["N", 0.3333, 0.1667, 0.0704], ["N", 0.5, 0.5, 0.0704], ["N", 0.6667, 0.8333, 0.0704], ["N", 0.5, 0.0, 0.0704], ["N", 0.6667, 0.3333, 0.0704], ["N", 0.8333, 0.6667, 0.0704], ["N", 0.8333, 0.1667, 0.0704], ["Ga", 0.0, 0.5, 0.113], ["Ga", 0.1667, 0.8333, 0.113], ["Ga", 0.0, 0.0, 0.113], ["Ga", 0.1667, 0.3333, 0.113], ["Ga", 0.3333, 0.6667, 0.113], ["Ga", 0.3333, 0.1667, 0.113], ["Ga", 0.5, 0.5, 0.113], ["Ga", 0.6667, 0.8333, 0.113], ["Ga", 0.5, 0.0, 0.113], ["Ga", 0.6667, 0.3333, 0.113], ["Ga", 0.8333, 0.6667, 0.113], ["Ga", 0.8333, 0.1667, 0.113], ["N", 0.1667, 0.6667, 0.1269], ["N", 0.3333, 1.0, 0.1269], ["N", 0.1667, 0.1667, 0.1269], ["N", 0.3333, 0.5, 0.1269], ["N", 0.5, 0.8333, 0.1269], ["N", 0.5, 0.3333, 0.1269], ["N", 0.6667, 0.6667, 0.1269], ["N", 0.8333, 1.0, 0.1269], ["N", 0.6667, 0.1667, 0.1269], ["N", 0.8333, 0.5, 0.1269], ["N", 0.0, 0.8333, 0.1269], ["N", 1.0, 0.3333, 0.1269], ["Ga", 0.1667, 0.6667, 0.1695], ["Ga", 0.3333, 1.0, 0.1695], ["Ga", 0.1667, 0.1667, 0.1695], ["Ga", 0.3333, 0.5, 0.1695], ["Ga", 0.5, 0.8333, 0.1695], ["Ga", 0.5, 0.3333, 0.1695], ["Ga", 0.6667, 0.6667, 0.1695], ["Ga", 0.8333, 1.0, 0.1695], ["Ga", 0.6667, 0.1667, 0.1695], ["Ga", 0.8333, 0.5, 0.1695], ["Ga", 0.0, 0.8333, 0.1695], ["Ga", 1.0, 0.3333, 0.1695], ["N", 0.0, 0.5, 0.1834], ["N", 0.1667, 0.8333, 0.1834], ["N", 0.0, 0.0, 0.1834], ["N", 0.1667, 0.3333, 0.1834], ["N", 0.3333, 0.6667, 0.1834], ["N", 0.3333, 0.1667, 0.1834], ["N", 0.5, 0.5, 0.1834], ["N", 0.6667, 0.8333, 0.1834], ["N", 0.5, 0.0, 0.1834], ["N", 0.6667, 0.3333, 0.1834], ["N", 0.8333, 0.6667, 0.1834], ["N", 0.8333, 0.1667, 0.1834], ["Ga", 0.0, 0.5, 0.226], ["Ga", 0.1667, 0.8333, 0.226], ["Ga", 0.0, 0.0, 0.226], ["Ga", 0.1667, 0.3333, 0.226], ["Ga", 0.3333, 0.6667, 0.226], ["Ga", 0.3333, 0.1667, 0.226], ["Ga", 0.5, 0.5, 0.226], ["Ga", 0.6667, 0.8333, 0.226], ["Ga", 0.5, 0.0, 0.226], ["Ga", 0.6667, 0.3333, 0.226], ["Ga", 0.8333, 0.6667, 0.226], ["Ga", 0.8333, 0.1667, 0.226], ["N", 0.1667, 0.6667, 0.2399], ["N", 0.3333, 1.0, 0.2399], ["N", 0.1667, 0.1667, 0.2399], ["N", 0.3333, 0.5, 0.2399], ["N", 0.5, 0.8333, 0.2399], ["N", 0.5, 0.3333, 0.2399], ["N", 0.6667, 0.6667, 0.2399], ["N", 0.8333, 1.0, 0.2399], ["N", 0.6667, 0.1667, 0.2399], ["N", 0.8333, 0.5, 0.2399], ["N", 0.0, 0.8333, 0.2399], ["N", 1.0, 0.3333, 0.2399], ["H", 0.3333, 1.0, 0.2621], ["H", 0.1667, 0.1667, 0.2621], ["H", 0.3333, 0.5, 0.2621], ["H", 0.5, 0.8333, 0.2621], ["H", 0.6667, 0.6667, 0.2621], ["H", 0.6667, 0.1667, 0.2621], ["H", 0.8333, 0.5, 0.2621], ["H", 0.0, 0.8333, 0.2621], ["H", 1.0, 0.3333, 0.2621], ["Hf", 0.6829, 0.1844, 0.677], ["O", 0.1579, 0.3505, 0.7457], ["O", 0.2632, 0.7317, 0.9203], ["O", 0.0051, 0.1608, 0.6981], ["Hf", 0.1711, 0.6607, 0.6757], ["O", 0.9378, 0.7812, 0.7466], ["O", 0.5227, 0.7102, 0.6987], ["O", 0.8156, 0.1468, 0.9578], ["O", 0.8416, 0.4673, 0.8618], ["O", 0.9088, 0.283, 0.852], ["O", 0.7755, 0.5142, 0.7572], ["Al", 0.0087, 0.8347, 0.6698], ["O", 0.972, 0.9924, 0.8421], ["O", 0.0019, 0.5307, 0.9592], ["Hf", 0.9797, 0.1624, 0.8301], ["O", 0.4718, 0.4743, 0.8654], ["Al", 0.183, 0.5207, 0.7409], ["O", 0.1733, 0.1051, 0.7599], ["Hf", 0.5416, 0.5302, 0.6931], ["O", 0.4932, 0.9755, 0.9624], ["O", 0.7189, 0.3558, 0.6505], ["O", 0.1553, 0.988, 0.6952], ["O", 0.6503, 0.4973, 0.9057], ["Al", 0.4876, 0.9777, 0.8323], ["O", 0.4066, 0.8495, 0.8683], ["Al", 0.1685, 0.2749, 0.8973], ["O", 0.6125, 0.7456, 0.7712], ["O", 0.3513, 0.8405, 0.6968], ["O", 0.9574, 0.5006, 0.8028], ["O", 0.641, 0.0689, 0.8577], ["Hf", 0.6798, 0.8411, 0.7294], ["O", 0.3129, 0.1506, 0.6512], ["Al", 0.3358, 0.9686, 0.8812], ["O", 0.508, 0.153, 0.697], ["Hf", 0.682, 0.5153, 0.8564], ["Hf", 0.6242, 0.562, 0.7741], ["O", 0.8355, 0.8628, 0.6992], ["O", 0.6612, 0.9825, 0.6926], ["O", 0.8339, 0.2826, 0.7036], ["Hf", 0.2831, 0.6407, 0.8838], ["O", 0.4874, 0.8579, 0.8074], ["O", 0.4006, 0.5388, 0.7997], ["O", 0.1938, 0.5522, 0.704], ["Al", 0.8436, 0.8564, 0.8606], ["O", 0.8697, 0.6873, 0.6483], ["O", 0.0003, 0.527, 0.651], ["Hf", 0.318, 0.409, 0.8352], ["O", 0.5993, 0.2999, 0.8513], ["O", 0.9742, 0.6495, 0.9153], ["O", 0.9945, 0.9788, 0.65], ["Hf", 0.1958, 0.2154, 0.6787], ["O", 0.1553, 0.2614, 0.8602], ["Al", 0.7386, 0.2665, 0.8655], ["O", 0.6669, 0.8398, 0.9593], ["O", 0.4642, 0.402, 0.7575], ["Hf", 0.7919, 0.489, 0.9322], ["O", 0.7884, 0.6106, 0.9614], ["Hf", 0.6704, 0.0598, 0.7791], ["Hf", 0.8422, 0.0048, 0.6723], ["Al", 0.4672, 0.1984, 0.8257], ["O", 0.8074, 0.0729, 0.8067], ["O", 0.1196, 0.6704, 0.8666], ["O", 0.6586, 0.8521, 0.6483], ["O", 0.3474, 0.6549, 0.9658], ["Hf", 0.1744, 0.0472, 0.9326], ["O", 0.7887, 0.2545, 0.7647], ["Hf", 0.6176, 0.8889, 0.8768], ["O", 0.9951, 0.6887, 0.6942], ["O", 0.7432, 0.2867, 0.9049], ["O", 0.4853, 0.705, 0.9028], ["O", 0.4986, 0.0038, 0.6503], ["Al", 0.5121, 0.8284, 0.6718], ["O", 0.3582, 0.3584, 0.6989], ["Al", 0.4497, 0.7092, 0.7867], ["O", 0.31, 0.2548, 0.9107], ["Hf", 0.8412, 0.0043, 0.9352], ["O", 0.3001, 0.1448, 0.9628], ["O", 0.0072, 0.4633, 0.7462], ["O", 0.1705, 0.3176, 0.6486], ["O", 0.3217, 0.672, 0.7571], ["O", 0.8139, 0.0425, 0.7463], ["Al", 0.3697, 0.8324, 0.7365], ["O", 0.2595, 0.8892, 0.7479], ["Al", 0.8455, 0.5323, 0.6669], ["O", 0.1667, 0.8413, 0.6512], ["Al", 0.0263, 0.7426, 0.8829], ["O", 0.5443, 0.9187, 0.7467], ["O", 0.1611, 0.9162, 0.8943], ["Hf", 0.1185, 0.934, 0.7387], ["O", 0.8094, 0.9196, 0.8945], ["Hf", 0.2713, 0.2961, 0.7723], ["O", 0.1399, 0.2918, 0.805], ["O", 0.2523, 0.4583, 0.9044], ["Al", 0.8731, 0.4392, 0.7696], ["Al", 0.8297, 0.6311, 0.7254], ["O", 0.5474, 0.119, 0.8046], ["O", 0.2206, 0.5267, 0.8463], ["Hf", 0.4511, 0.4629, 0.9137], ["Hf", 0.474, 0.8018, 0.9415], ["O", 0.6724, 0.5426, 0.8151], ["O", 0.8731, 0.7176, 0.8661], ["O", 0.3708, 0.2746, 0.8133], ["O", 0.643, 0.9853, 0.9171], ["O", 0.6681, 0.313, 0.9593], ["Hf", 0.3491, 0.0166, 0.6762], ["O", 0.6711, 0.6444, 0.7303], ["O", 0.347, 0.7058, 0.6504], ["O", 0.0453, 0.1354, 0.9182], ["O", 0.1543, 0.8479, 0.9587], ["O", 0.9858, 0.9758, 0.9592], ["Hf", 0.6092, 0.141, 0.9324], ["Hf", 0.0116, 0.4909, 0.841], ["O", 0.5346, 0.5242, 0.6513], ["O", 0.817, 0.1536, 0.6488], ["O", 0.7286, 0.5153, 0.6952], ["O", 0.4718, 0.483, 0.9558], ["Hf", 0.9362, 0.2439, 0.7333], ["Al", 0.1108, 0.6903, 0.9407], ["O", 0.6695, 0.7872, 0.8499], ["O", 0.369, 0.036, 0.8454], ["O", 0.4349, 0.0702, 0.9102]]}, "definitions": "The barrier for holes is the channel's valence edge less the insulator's, and that for electrons is the insulator's conduction edge less the channel's. By our own rule, the glass's valence edge passes over one filled level for every 20 anions, which in oxides usually puts it 0.2 to 0.7 eV under the highest, and with nitrogen can put it further. Its conduction edge passes over up to as many empty levels that are spread over fewer than ten atoms.", "run_times": ["r²SCAN and HSE06 on the channel's crystal (4 atoms): 11 s on 16 vCPUs (Intel Xeon).", "melt, quench and vibrations of the glass with PET-MAD, 6 runs (112 atoms): 1,629 to 2,533 s each on 4 vCPUs (AMD EPYC).", "r²SCAN relaxation of the glass in the DFT code, 6 runs (112 atoms): 223 to 724 s each on 16 vCPUs (AMD EPYC, Intel Xeon).", "levels of the glass in the DFT code, once with HSE06 and twice with dielectric-dependent PBE0, 6 runs (112 atoms): 414 to 774 s each on 16 vCPUs (AMD EPYC, Intel Xeon).", "melt and quench of the insulator on the channel with PET-MAD, 10 runs (289 atoms): 720 to 1,611 s each on 16 vCPUs (AMD EPYC, Intel Xeon).", "r²SCAN relaxation of the stack in the DFT code, 10 runs (379 atoms): 372 to 652 s each on 16 vCPUs (AMD EPYC, Intel Xeon)."]}